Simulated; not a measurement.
{"series": "on α-cristobalite SiO₂(101) with 4.9 single silanols per nm²: first a precursor of Si binds at O–H and loses NMe₂ as HNMe₂; and in this step N₂O puts one oxygen into the grafted atom's bond to Me", "what_changes": "the rest of the precursor", "about": "These values are gathered from the members' own records, and the series may have further members that aren't given here. A pair of members is compared in the methods that have both. The methods disagree on it if two put it in opposite orders, each by more than any stated margin, and it's otherwise too close to tell if one is within that margin. Signs are counted likewise. A percentage is null where the mean size is within the margin. Agreement between methods doesn't show that they're right.", "quantities": [{"quantity": "the barrier from the lowest earlier minimum on the surface to the saddle, in eV", "methods_and_checks": ["Plane-wave PAW DFT on slabs in the DFT code, with no zero-point terms. A learned potential proposed the structures, r²SCAN+rVV10 converged them, and any other method is a single point on those. This sort of step hasn't been checked against measurements. Where 17 of our saddles' energies from the gas were set against experiments, mostly for small molecules on silicon and metals, r²SCAN+rVV10 was off by 0.38 eV on average (70% of their mean size), and too low in 16. On the same structures the error was 0.30 eV (55%) in rev-vdW-DF2, 0.28 eV (51%) in RPBE. RPBE has no dispersion term, so can put a state that dispersion binds, as it does a large adsorbed molecule, far too high. The methods' agreement is therefore also counted without it. A value “on a cluster” is a hybrid's on the slab, corrected to the named method on a cluster that is cut from it, and so isn't independent of that hybrid's."], "members": [{"member": "SiMe₂(NMe₂)₂", "r²SCAN+rVV10": 2.66, "CCSD(T) on a cluster": 2.76, "HSE06-D3(BJ)": 2.94, "rev-vdW-DF2": 2.5, "RPBE": 2.8, "ωB97M-V": 2.78}, {"member": "SiMe₃(NMe₂)", "r²SCAN+rVV10": 2.66, "CCSD(T) on a cluster": 2.77, "HSE06-D3(BJ)": 2.93, "rev-vdW-DF2": 2.48, "RPBE": 2.71, "ωB97M-V": 2.77}], "agreement": {"margin": 0.03, "all methods but CCSD(T) on a cluster and RPBE": {"on_each_member's_sign": {"agree": 2, "disagree": 0}, "on_each_pair's_order": {"agree": 0, "disagree": 0, "too_close_to_tell": 1}}, "all methods": {"on_each_member's_sign": {"agree": 2, "disagree": 0}, "on_each_pair's_order": {"agree": 0, "disagree": 0, "too_close_to_tell": 1}}, "HSE06-D3(BJ) against r²SCAN+rVV10": {"on_each_member's_sign": {"agree": 2, "disagree": 0}, "on_each_pair's_order": {"agree": 0, "disagree": 0, "too_close_to_tell": 1}, "mean_difference": 0.275, "mean_absolute_difference_as_percent_of_the_mean_size": 10.3, "mean_absolute_difference_in_changes_between_members_as_percent_of_their_mean_size": null}, "rev-vdW-DF2 against r²SCAN+rVV10": {"on_each_member's_sign": {"agree": 2, "disagree": 0}, "on_each_pair's_order": {"agree": 0, "disagree": 0, "too_close_to_tell": 1}, "mean_difference": -0.17, "mean_absolute_difference_as_percent_of_the_mean_size": 6.4, "mean_absolute_difference_in_changes_between_members_as_percent_of_their_mean_size": null}, "ωB97M-V against r²SCAN+rVV10": {"on_each_member's_sign": {"agree": 2, "disagree": 0}, "on_each_pair's_order": {"agree": 0, "disagree": 0, "too_close_to_tell": 1}, "mean_difference": 0.115, "mean_absolute_difference_as_percent_of_the_mean_size": 4.3, "mean_absolute_difference_in_changes_between_members_as_percent_of_their_mean_size": null}, "CCSD(T) on a cluster against r²SCAN+rVV10": {"on_each_member's_sign": {"agree": 2, "disagree": 0}, "on_each_pair's_order": {"agree": 0, "disagree": 0, "too_close_to_tell": 1}, "mean_difference": 0.105, "mean_absolute_difference_as_percent_of_the_mean_size": 3.9, "mean_absolute_difference_in_changes_between_members_as_percent_of_their_mean_size": null}, "RPBE against r²SCAN+rVV10": {"on_each_member's_sign": {"agree": 2, "disagree": 0}, "on_each_pair's_order": {"agree": 0, "disagree": 0, "too_close_to_tell": 1}, "mean_difference": 0.095, "mean_absolute_difference_as_percent_of_the_mean_size": 3.6, "mean_absolute_difference_in_changes_between_members_as_percent_of_their_mean_size": null}}}, {"quantity": "the largest rise on the whole way from the reactants to the products, any desorption included, in eV", "methods_and_checks": ["Plane-wave PAW DFT on slabs in the DFT code, with no zero-point terms. A learned potential proposed the structures, r²SCAN+rVV10 converged them, and any other method is a single point on those. This sort of step hasn't been checked against measurements. Where 17 of our saddles' energies from the gas were set against experiments, mostly for small molecules on silicon and metals, r²SCAN+rVV10 was off by 0.38 eV on average (70% of their mean size), and too low in 16. On the same structures the error was 0.30 eV (55%) in rev-vdW-DF2, 0.28 eV (51%) in RPBE. RPBE has no dispersion term, so can put a state that dispersion binds, as it does a large adsorbed molecule, far too high. The methods' agreement is therefore also counted without it. A value “on a cluster” is a hybrid's on the slab, corrected to the named method on a cluster that is cut from it, and so isn't independent of that hybrid's."], "members": [{"member": "SiMe₂(NMe₂)₂", "r²SCAN+rVV10": 2.66, "CCSD(T) on a cluster": 2.76, "HSE06-D3(BJ)": 2.94, "rev-vdW-DF2": 2.5, "RPBE": 2.91, "ωB97M-V": 2.78}, {"member": "SiMe₃(NMe₂)", "r²SCAN+rVV10": 2.66, "CCSD(T) on a cluster": 2.77, "HSE06-D3(BJ)": 2.93, "rev-vdW-DF2": 2.48, "RPBE": 2.87, "ωB97M-V": 2.77}], "agreement": {"margin": 0.03, "all methods but CCSD(T) on a cluster and RPBE": {"on_each_member's_sign": {"agree": 2, "disagree": 0}, "on_each_pair's_order": {"agree": 0, "disagree": 0, "too_close_to_tell": 1}}, "all methods": {"on_each_member's_sign": {"agree": 2, "disagree": 0}, "on_each_pair's_order": {"agree": 0, "disagree": 0, "too_close_to_tell": 1}}, "HSE06-D3(BJ) against r²SCAN+rVV10": {"on_each_member's_sign": {"agree": 2, "disagree": 0}, "on_each_pair's_order": {"agree": 0, "disagree": 0, "too_close_to_tell": 1}, "mean_difference": 0.275, "mean_absolute_difference_as_percent_of_the_mean_size": 10.3, "mean_absolute_difference_in_changes_between_members_as_percent_of_their_mean_size": null}, "rev-vdW-DF2 against r²SCAN+rVV10": {"on_each_member's_sign": {"agree": 2, "disagree": 0}, "on_each_pair's_order": {"agree": 0, "disagree": 0, "too_close_to_tell": 1}, "mean_difference": -0.17, "mean_absolute_difference_as_percent_of_the_mean_size": 6.4, "mean_absolute_difference_in_changes_between_members_as_percent_of_their_mean_size": null}, "ωB97M-V against r²SCAN+rVV10": {"on_each_member's_sign": {"agree": 2, "disagree": 0}, "on_each_pair's_order": {"agree": 0, "disagree": 0, "too_close_to_tell": 1}, "mean_difference": 0.115, "mean_absolute_difference_as_percent_of_the_mean_size": 4.3, "mean_absolute_difference_in_changes_between_members_as_percent_of_their_mean_size": null}, "CCSD(T) on a cluster against r²SCAN+rVV10": {"on_each_member's_sign": {"agree": 2, "disagree": 0}, "on_each_pair's_order": {"agree": 0, "disagree": 0, "too_close_to_tell": 1}, "mean_difference": 0.105, "mean_absolute_difference_as_percent_of_the_mean_size": 3.9, "mean_absolute_difference_in_changes_between_members_as_percent_of_their_mean_size": null}, "RPBE against r²SCAN+rVV10": {"on_each_member's_sign": {"agree": 2, "disagree": 0}, "on_each_pair's_order": {"agree": 0, "disagree": 0, "too_close_to_tell": 1}, "mean_difference": 0.23, "mean_absolute_difference_as_percent_of_the_mean_size": 8.6, "mean_absolute_difference_in_changes_between_members_as_percent_of_their_mean_size": null}}}, {"quantity": "the saddle's energy from the gas, in eV", "methods_and_checks": ["Plane-wave PAW DFT on slabs in the DFT code, with no zero-point terms. A learned potential proposed the structures, r²SCAN+rVV10 converged them, and any other method is a single point on those. This sort of step hasn't been checked against measurements. Where 17 of our saddles' energies from the gas were set against experiments, mostly for small molecules on silicon and metals, r²SCAN+rVV10 was off by 0.38 eV on average (70% of their mean size), and too low in 16. On the same structures the error was 0.30 eV (55%) in rev-vdW-DF2, 0.28 eV (51%) in RPBE. RPBE has no dispersion term, so can put a state that dispersion binds, as it does a large adsorbed molecule, far too high. The methods' agreement is therefore also counted without it. A value “on a cluster” is a hybrid's on the slab, corrected to the named method on a cluster that is cut from it, and so isn't independent of that hybrid's."], "members": [{"member": "SiMe₂(NMe₂)₂", "r²SCAN+rVV10": 2.37, "CCSD(T) on a cluster": 2.47, "HSE06-D3(BJ)": 2.66, "rev-vdW-DF2": 2.27, "RPBE": 2.91, "ωB97M-V": 2.5}, {"member": "SiMe₃(NMe₂)", "r²SCAN+rVV10": 2.35, "CCSD(T) on a cluster": 2.44, "HSE06-D3(BJ)": 2.64, "rev-vdW-DF2": 2.25, "RPBE": 2.87, "ωB97M-V": 2.45}], "agreement": {"margin": 0.03, "all methods but CCSD(T) on a cluster and RPBE": {"on_each_member's_sign": {"agree": 2, "disagree": 0}, "on_each_pair's_order": {"agree": 0, "disagree": 0, "too_close_to_tell": 1}}, "all methods": {"on_each_member's_sign": {"agree": 2, "disagree": 0}, "on_each_pair's_order": {"agree": 0, "disagree": 0, "too_close_to_tell": 1}}, "HSE06-D3(BJ) against r²SCAN+rVV10": {"on_each_member's_sign": {"agree": 2, "disagree": 0}, "on_each_pair's_order": {"agree": 0, "disagree": 0, "too_close_to_tell": 1}, "mean_difference": 0.29, "mean_absolute_difference_as_percent_of_the_mean_size": 12.3, "mean_absolute_difference_in_changes_between_members_as_percent_of_their_mean_size": null}, "rev-vdW-DF2 against r²SCAN+rVV10": {"on_each_member's_sign": {"agree": 2, "disagree": 0}, "on_each_pair's_order": {"agree": 0, "disagree": 0, "too_close_to_tell": 1}, "mean_difference": -0.1, "mean_absolute_difference_as_percent_of_the_mean_size": 4.2, "mean_absolute_difference_in_changes_between_members_as_percent_of_their_mean_size": null}, "ωB97M-V against r²SCAN+rVV10": {"on_each_member's_sign": {"agree": 2, "disagree": 0}, "on_each_pair's_order": {"agree": 0, "disagree": 0, "too_close_to_tell": 1}, "mean_difference": 0.115, "mean_absolute_difference_as_percent_of_the_mean_size": 4.9, "mean_absolute_difference_in_changes_between_members_as_percent_of_their_mean_size": null}, "CCSD(T) on a cluster against r²SCAN+rVV10": {"on_each_member's_sign": {"agree": 2, "disagree": 0}, "on_each_pair's_order": {"agree": 0, "disagree": 0, "too_close_to_tell": 1}, "mean_difference": 0.095, "mean_absolute_difference_as_percent_of_the_mean_size": 4.0, "mean_absolute_difference_in_changes_between_members_as_percent_of_their_mean_size": null}, "RPBE against r²SCAN+rVV10": {"on_each_member's_sign": {"agree": 2, "disagree": 0}, "on_each_pair's_order": {"agree": 0, "disagree": 0, "too_close_to_tell": 1}, "mean_difference": 0.53, "mean_absolute_difference_as_percent_of_the_mean_size": 22.5, "mean_absolute_difference_in_changes_between_members_as_percent_of_their_mean_size": null}}}, {"quantity": "the adsorption energy, in eV", "methods_and_checks": ["Plane-wave PAW DFT on slabs in the DFT code, with no zero-point terms. A learned potential proposed the structures, r²SCAN+rVV10 converged them, and any other method is a single point on those. This sort of step hasn't been checked against measurements. Where 17 of our saddles' energies from the gas were set against experiments, mostly for small molecules on silicon and metals, r²SCAN+rVV10 was off by 0.38 eV on average (70% of their mean size), and too low in 16. On the same structures the error was 0.30 eV (55%) in rev-vdW-DF2, 0.28 eV (51%) in RPBE. RPBE has no dispersion term, so can put a state that dispersion binds, as it does a large adsorbed molecule, far too high. The methods' agreement is therefore also counted without it. A value “on a cluster” is a hybrid's on the slab, corrected to the named method on a cluster that is cut from it, and so isn't independent of that hybrid's."], "members": [{"member": "SiMe₂(NMe₂)₂", "r²SCAN+rVV10": -0.29, "CCSD(T) on a cluster": -0.28, "HSE06-D3(BJ)": -0.28, "rev-vdW-DF2": -0.24, "RPBE": 0.11, "ωB97M-V": -0.28}, {"member": "SiMe₃(NMe₂)", "r²SCAN+rVV10": -0.31, "CCSD(T) on a cluster": -0.33, "HSE06-D3(BJ)": -0.28, "rev-vdW-DF2": -0.24, "RPBE": 0.16, "ωB97M-V": -0.32}], "agreement": {"margin": 0.03, "all methods but CCSD(T) on a cluster and RPBE": {"on_each_member's_sign": {"agree": 2, "disagree": 0}, "on_each_pair's_order": {"agree": 0, "disagree": 0, "too_close_to_tell": 1}}, "all methods": {"on_each_member's_sign": {"agree": 0, "disagree": 2}, "on_each_pair's_order": {"agree": 0, "disagree": 1}}, "HSE06-D3(BJ) against r²SCAN+rVV10": {"on_each_member's_sign": {"agree": 2, "disagree": 0}, "on_each_pair's_order": {"agree": 0, "disagree": 0, "too_close_to_tell": 1}, "mean_difference": 0.02, "mean_absolute_difference_as_percent_of_the_mean_size": 6.7, "mean_absolute_difference_in_changes_between_members_as_percent_of_their_mean_size": null}, "rev-vdW-DF2 against r²SCAN+rVV10": {"on_each_member's_sign": {"agree": 2, "disagree": 0}, "on_each_pair's_order": {"agree": 0, "disagree": 0, "too_close_to_tell": 1}, "mean_difference": 0.06, "mean_absolute_difference_as_percent_of_the_mean_size": 20.0, "mean_absolute_difference_in_changes_between_members_as_percent_of_their_mean_size": null}, "ωB97M-V against r²SCAN+rVV10": {"on_each_member's_sign": {"agree": 2, "disagree": 0}, "on_each_pair's_order": {"agree": 0, "disagree": 0, "too_close_to_tell": 1}, "mean_difference": 0.0, "mean_absolute_difference_as_percent_of_the_mean_size": 3.3, "mean_absolute_difference_in_changes_between_members_as_percent_of_their_mean_size": null}, "CCSD(T) on a cluster against r²SCAN+rVV10": {"on_each_member's_sign": {"agree": 2, "disagree": 0}, "on_each_pair's_order": {"agree": 0, "disagree": 0, "too_close_to_tell": 1}, "mean_difference": -0.005, "mean_absolute_difference_as_percent_of_the_mean_size": 5.0, "mean_absolute_difference_in_changes_between_members_as_percent_of_their_mean_size": null}, "RPBE against r²SCAN+rVV10": {"on_each_member's_sign": {"agree": 0, "disagree": 2}, "on_each_pair's_order": {"agree": 0, "disagree": 0, "too_close_to_tell": 1}, "mean_difference": 0.435, "mean_absolute_difference_as_percent_of_the_mean_size": 145.0, "mean_absolute_difference_in_changes_between_members_as_percent_of_their_mean_size": null}}}, {"quantity": "the reaction energy, in eV", "methods_and_checks": ["Plane-wave PAW DFT on slabs in the DFT code, with no zero-point terms. A learned potential proposed the structures, r²SCAN+rVV10 converged them, and any other method is a single point on those. This sort of step hasn't been checked against measurements. Where 17 of our saddles' energies from the gas were set against experiments, mostly for small molecules on silicon and metals, r²SCAN+rVV10 was off by 0.38 eV on average (70% of their mean size), and too low in 16. On the same structures the error was 0.30 eV (55%) in rev-vdW-DF2, 0.28 eV (51%) in RPBE. RPBE has no dispersion term, so can put a state that dispersion binds, as it does a large adsorbed molecule, far too high. The methods' agreement is therefore also counted without it. A value “on a cluster” is a hybrid's on the slab, corrected to the named method on a cluster that is cut from it, and so isn't independent of that hybrid's."], "members": [{"member": "SiMe₂(NMe₂)₂", "r²SCAN+rVV10": -3.04, "HSE06-D3(BJ)": -3.13, "rev-vdW-DF2": -2.84, "RPBE": -2.57, "ωB97M-V": -3.67}, {"member": "SiMe₃(NMe₂)", "r²SCAN+rVV10": -3.09, "HSE06-D3(BJ)": -3.16, "rev-vdW-DF2": -2.93, "RPBE": -2.64, "ωB97M-V": -3.68}], "agreement": {"margin": 0.03, "all methods but RPBE": {"on_each_member's_sign": {"agree": 2, "disagree": 0}, "on_each_pair's_order": {"agree": 0, "disagree": 0, "too_close_to_tell": 1}}, "all methods": {"on_each_member's_sign": {"agree": 2, "disagree": 0}, "on_each_pair's_order": {"agree": 0, "disagree": 0, "too_close_to_tell": 1}}, "HSE06-D3(BJ) against r²SCAN+rVV10": {"on_each_member's_sign": {"agree": 2, "disagree": 0}, "on_each_pair's_order": {"agree": 0, "disagree": 0, "too_close_to_tell": 1}, "mean_difference": -0.08, "mean_absolute_difference_as_percent_of_the_mean_size": 2.6, "mean_absolute_difference_in_changes_between_members_as_percent_of_their_mean_size": 40.0}, "rev-vdW-DF2 against r²SCAN+rVV10": {"on_each_member's_sign": {"agree": 2, "disagree": 0}, "on_each_pair's_order": {"agree": 1, "disagree": 0}, "mean_difference": 0.18, "mean_absolute_difference_as_percent_of_the_mean_size": 5.9, "mean_absolute_difference_in_changes_between_members_as_percent_of_their_mean_size": 80.0}, "ωB97M-V against r²SCAN+rVV10": {"on_each_member's_sign": {"agree": 2, "disagree": 0}, "on_each_pair's_order": {"agree": 0, "disagree": 0, "too_close_to_tell": 1}, "mean_difference": -0.61, "mean_absolute_difference_as_percent_of_the_mean_size": 19.9, "mean_absolute_difference_in_changes_between_members_as_percent_of_their_mean_size": 80.0}, "RPBE against r²SCAN+rVV10": {"on_each_member's_sign": {"agree": 2, "disagree": 0}, "on_each_pair's_order": {"agree": 1, "disagree": 0}, "mean_difference": 0.46, "mean_absolute_difference_as_percent_of_the_mean_size": 15.0, "mean_absolute_difference_in_changes_between_members_as_percent_of_their_mean_size": 40.0}}}]}